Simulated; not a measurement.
{"formula": "La2MnNi4Ge3", "space_group": "P-4m2", "property": "plasma frequency and Fermi velocity", "method": {"name": "r²SCAN", "program": "The DFT code and BoltzTraP2 26.3.1", "known_error": "In our tests on 28 metals, its plasma frequencies missed the measured ones by 13% in the median and were mostly too high, most of all in the magnets Fe and FeSn, at 1.7 and 2.6 times the measured."}, "notes": ["BoltzTraP2 interpolated the bands from 161 irreducible k-points. The sums over the Fermi surface are at 300 K, without spin–orbit coupling. The plasma frequency is Drude's, unscreened. All electrons are taken to have one mean free path λ, which isn't calculated. Correlations that make electrons heavier are left out.", "These are the figures of the magnetic order that is given, and can change much with that order.", "The remaining notes are on the crystal's structure and ground state.", "r²SCAN can give a metal moments that are too large, or that the real one lacks, and can choose the wrong order."], "structure": {"cell": {"a": 4.181, "c": 9.784}, "sites": [["La", "2g", 0, 0.5, 0.2553], ["Mn", "1a", 0, 0, 0], ["Ni", "1c", 0.5, 0.5, 0.5], ["Ni", "1d", 0, 0, 0.5], ["Ni", "2g", 0, 0.5, 0.8716], ["Ge", "1b", 0.5, 0.5, 0], ["Ge", "2g", 0, 0.5, 0.6233]], "relaxed_in": "r²SCAN", "starting_structure": "a calculated one from the Alexandria database"}, "values": {"plasma_frequency_eV": 2.7, "rms_fermi_velocity_1e5_m_per_s": 3.08, "resistivity_times_mean_free_path_1e-16_ohm_m2": 22.1, "lowest_plasma_frequency_eV": 1.73, "highest_plasma_frequency_eV": 3.08, "resistivity_times_mean_free_path_along_best_axis_1e-16_ohm_m2": 16.8, "resistivity_times_mean_free_path_along_worst_axis_1e-16_ohm_m2": 58.9}, "ground_state": {"method": "r²SCAN", "program": "dft", "energy_above_hull_meV_per_atom": 32, "magnetic_order": "antiferromagnetic"}, "notes_on_the_results": {"notes": ["The plasma frequency is 3.08 eV in the ab plane and 1.73 along c, with a root mean square of 2.70. On their own k-mesh, these sums have 0.50 states per eV and atom at the Fermi level.", "The resistivity times λ is 16.8 × 10⁻¹⁶ Ω m² in the ab plane and 58.9 along c, with a harmonic mean of 22.1."]}, "run_times": {"this_property": ["r²SCAN single point with band energies, 5 runs (20 atoms, 288 k-points, spin-polarised): from 81 s (bands at 30 k-points) to 5.3 min (bands at 320 k-points) on 16 vCPUs, summing to 14 min.", "BoltzTraP2, band interpolation and Boltzmann transport, 3 runs (20 atoms, 18 bands): from 5 s (30 irreducible k-points) to 7 s (161 irreducible k-points) on 4 vCPUs (AMD EPYC), summing to 17 s.", "Together these used 3.9 vCPU-hours."]}}